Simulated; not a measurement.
{"formula": "TaAu2Zn", "space_group": "P4/mmm", "property": "optical response and colour of a metal", "method": {"name": "r²SCAN", "program": "dft", "known_error": "In our tests on 21 metals, its reflectance near 633 nm missed the measured one by 4 percentage points in the median, but by 19 to 28 in copper, TiN and AuAl₂, and in an earlier test by 38 in VN."}, "notes": ["The spectrum is that of independent particles, without local fields or spin–orbit coupling. The free electrons' damping isn't calculated, but taken as 0.1 eV. The transitions between bands are smeared by 0.1 eV, and their lifetimes, which would smooth peaks and dips, are left out.", "A reflectance is a flat surface's at normal incidence, and the colour is that of its mirror reflection in daylight. They and ε are means over polarisations. The film is free-standing and has that mean ε, and the sunlight is AM1.5G. The sphere is far smaller than the wavelength, and a value for a range is a mean over photon energy. The dip is the lowest clear local minimum from 390 to 750 nm, and its place is only rough.", "r²SCAN puts the filled d bands of Au too high, so any transitions from them begin too low, in a true metal by some tenths of an eV.", "The lowest plasmon is taken as the first energy at which ε₁ rises through zero with an ε₂ under 2, or under 5 if that zero is sharp. The strongest peak of energy loss can lie far higher. Over 8 eV ε₁ often grazes zero, so the plasmon can be many eV wide, and another zero could have counted. Its energy hasn't been tested against measurement."], "values": {"unscreened_plasma_energy_of_free_electrons_eV": 7.23, "least_unscreened_plasma_energy_over_polarisations_eV": 5.99, "polarisation_of_plasmon_and_onset": "across c", "lowest_plasmon_eV": 12.68, "interband_onset_eV": null, "reflectance_percent": {"450 nm": 42, "550 nm": 45, "633 nm": 59, "650 nm": 62}, "permittivity_at_633_nm": {"ε1": -6.2, "ε2": 9.2}, "dip_in_reflectance": {"wavelength_nm": 430, "reflectance_percent": 41}, "interband_ε2": {"0.5 eV": 40, "0.75 eV": 27, "1 eV": 29, "1.25 eV": 19, "1.5 eV": 12, "2 eV": 8.5, "3 eV": 12, "5 eV": 11}, "plasmonic_quality_−ε1/ε2_at_633_nm": 0.68, "colour_CIELAB": {"L*": 75, "a*": 8, "b*": 6, "C*": 10}, "sunlight_absorbed_by_an_opaque_piece_percent": 33, "daylight_through_a_10_nm_film_percent": 41, "width_of_hyperbolic_range_eV": 0.0, "absorption_of_a_small_sphere_in_water_um2_per_um3": {"400 to 700 nm": 21, "700 to 1350 nm": 4.2}, "mean_interband_ε2_from_800_to_2500_nm": 24}, "structure": {"cell": {"a": 2.955, "c": 7.548}, "sites": [["Ta", "1a", 0, 0, 0], ["Au", "2h", 0.5, 0.5, 0.2622], ["Zn", "1b", 0, 0, 0.5]], "relaxed_in": "r²SCAN", "starting_structure": "a calculated one from the Alexandria database"}, "ground_state": {"method": "r²SCAN", "program": "dft", "energy_above_hull_meV_per_atom": 58, "magnetic_order": "none"}, "notes_on_the_results": {"notes": ["The free electrons' plasma energy is 7.23 eV (7.8 across c and 6.0 along c). The plasmon is given for light polarised across c, where the crystal conducts best. That polarisation's ε₁ first rises through zero at 2.73 eV, but with an ε₂ of 9.8 that is too damped to count as a plasmon. The lowest zero that is sharp, or has little loss, is the plasmon at 12.68 eV.", "Up to 8 eV, the mean ε₂ of the transitions between bands has a local peak of 13 at 3.2 eV. For light polarised across c, the ε₂ of the transitions between bands is already over 1 at 0.3 eV, the lowest energy that is looked at, so no onset is given. A clear window, in which it stays under 1 just above the plasmon, is looked for only where the plasmon lies under 5 eV.", "At 633 nm, by axis, ε is −7.9 + 8.7i across c and −2.9 + 10i along c. Depending on the polarisation, it reflects 64% across c and 49% along c, a contrast of 15 points.", "The absorption of a small sphere of it in water has no strong, clear peak between 0.5 and 5 eV, but rises to 50 μm² per μm³ by 5 eV. The sphere's plasmon needs ε₁ near −3.5 and a small ε₂.", "From 3.43 eV to 4.50 eV, ε₁ is negative for one polarisation and positive for another, and that is the widest of several such stretches. But to count as hyperbolic it has to be larger in size than ε₂ in both, and no such range is 0.05 eV wide. Within that stretch it comes nearest at 4.25 eV, where ε is 3.1 + 13i across c and −2.7 + 12i along c."]}, "run_times": {"this_property": ["r²SCAN single point with independent-particle optics (4 atoms, 864 k-points, 432-point k-mesh for the optics, 59 bands, k·p interpolation between the k-points): 34 s on 4 vCPUs (AMD EPYC)."]}}